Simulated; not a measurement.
{"formula": "VRuRhAl", "space_group": "F-43m", "property": "orbital make-up of the electronic states", "method": {"name": "r²SCAN, with Löwdin's projections of the states", "program": "our DFT code", "known_error": "In our tests on 61 crystals, our DFT code and VASP agreed within 0.05 eV on a centre and 1 point on a share nine times in ten, but another choice of orbitals often changes a share by 10 to 60% of itself, and typically moves a centre by 0.1 eV, or by 0.3 for an early metal's d and 0.7 for a metal's p."}, "notes": ["Our DFT code projects the states on free atoms' orbitals, made orthogonal by Löwdin's method, and our own script averages over energy, so counts and shares are approximate.", "A shell's centre is the mean energy of the middle 80% of its filled states, over all its element's atoms, and its marks are the means around their 10% and 90% points. Its count includes its share of the bonds, so a formally empty shell has one too.", "Energies are from the Fermi level, and states are counted down to −12 eV, or −17 for V 3d and Al 3p. A shell may have gaps between its marks, so its centre is a mean and needn't be a level. Weight in a distant band can pull a mark far out, and the centre too.", "Densities of states are of both spins, and are converged to about 5%, except beside narrow peaks and in dips. Those at the Fermi level are averaged over about 0.1 eV, so beside a steep edge they take in its tail.", "The rest of the states lies in shells that aren't named, such as most elements' outer s, or in no orbital, as between the atoms. Most metals' empty p shells aren't projected on, so their neighbours' counts and shares take in part of that weight.", "The remaining notes are on the crystal's structure and ground state.", "r²SCAN can give a metal moments that are too large, or that the real one lacks, and can choose the wrong order."], "values": {"filled_shells": {"V 3d": {"electrons_per_atom": 3.7, "centre_eV": -2.68, "lower_mark_eV": -5.3, "upper_mark_eV": -0.2}, "Ru 4d": {"electrons_per_atom": 7.5, "centre_eV": -3.21, "lower_mark_eV": -5.4, "upper_mark_eV": -1.7}, "Rh 4d": {"electrons_per_atom": 8.3, "centre_eV": -3.8, "lower_mark_eV": -5.5, "upper_mark_eV": -1.9}, "Al 3p": {"electrons_per_atom": 2.2, "centre_eV": -4.18, "lower_mark_eV": -6.3, "upper_mark_eV": -1.5}}, "states_at_the_fermi_level_per_eV_per_atom": 0.93, "mean_states_per_eV_per_atom_in_ranges_from_the_fermi_level": {"−1.5 to 0 eV": 0.38, "−0.3 to 0 eV": 0.6, "0 to 0.3 eV": 1.02, "0 to 1.5 eV": 1.12}, "shares_at_the_fermi_level_percent": {"V 3d": 66, "Rh 4d": 20, "Ru 4d": 11, "Al 3p": 1, "the rest": 3}, "states_at_the_fermi_level_per_eV_per_atom_of_its_element": {"V 3d": 2.44, "Ru 4d": 0.39, "Rh 4d": 0.73, "Al 3p": 0.041}}, "structure": {"cell": {"a": 5.982}, "sites": [["V", "4a", 0, 0, 0], ["Ru", "4c", 0.25, 0.25, 0.25], ["Rh", "4d", 0.75, 0.75, 0.75], ["Al", "4b", 0.5, 0.5, 0.5]], "relaxed_in": "r²SCAN", "starting_structure": "a calculated one from the Alexandria database"}, "ground_state": {"method": "r²SCAN", "program": "our DFT code", "energy_above_hull_meV_per_atom": 58, "magnetic_order": "ferromagnetic"}, "notes_on_the_results": {"notes": ["Within 1.5 eV of the Fermi level the density of states, per eV and atom and averaged over about 0.1 eV, is highest (1.45) at +0.70 eV. Within 1.5 eV of the Fermi level it is lowest (0.13) at −0.75 eV."]}, "run_times": {"this_property": ["Our DFT code, r²SCAN single point with density of states (4 atoms, 10×10×10 k-mesh, 19×19×19 k-mesh for the density of states, spin-polarised): 48 s on 4 vCPUs (AMD EPYC)."]}}